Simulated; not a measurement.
{"property": "binding of a point defect to a dislocation", "host": "AlAs", "host_structure": "zinc-blende", "dislocation": "90° Shockley partial", "burgers_vector": "1/6⟨112⟩, 2.32 Å long", "line": "⟨110⟩", "glide_plane": "{111}", "core": "As core", "form": "glide set, with the double-period reconstruction", "defect": "interstitial O", "series": ["Interstitials at the 90° Shockley partial (As core; double period) in AlAs, by defect", "Interstitial O at the dislocations of AlAs, by dislocation"], "definition": "The defect's energy in the perfect crystal less that at its best place found at the core, each over the same cell without it, so that a positive value means attraction. The defect is defined by the atoms added and removed, and may take any shape. The main value has the Fermi level at the middle of each method's own gap, and on each side the charge that HSE06 makes stable there, among those found. The cores' own bands keep their filling.", "cell": "A periodic cell of 576 atoms, 16.1 Å long along the line, has two straight dislocations of opposite sign, joined by a ribbon of intrinsic stacking fault. Each lies 20 Å from the nearest other, and the cell was strained to cancel its mean stress, except along the line. The two cores are chemically unlike, and can carry opposite charges, which shifts each one's electrostatic potential. One dislocation takes the defect.", "method": "Plane-wave PAW DFT in our DFT code, at 0 K, with no vibrations or spin–orbit coupling. Every run has a cutoff of 330 eV (the middle of its fade, and below the program's default for many elements), with our DFT code's larger frozen core for As, and Gaussian smearing of 0.01 eV. r²SCAN relaxed the structures, at its own lattice. The values in HSE06 and a dielectric-dependent r²SCAN hybrid (12.1% exact exchange, which is 1/ε∞ in r²SCAN) are single points on those. Each supercell's energy follows our DFT code's search for lower electronic states, magnetic ones included. The reference is a perfect supercell of 576 atoms with the same length along the line. Forces are under 0.02 eV/Å, at the k-point (¼, ¼, ¼). Charged cells have Kumagai and Oba's correction, with r²SCAN's static permittivity (a mean of 10.3), and the two cells are aligned by the potential at the atoms farthest from the cores. A charge counts only where our own test finds its carriers bound to the defect, and not spread through the cell or along a core. A carrier that only a hybrid's own relaxation would trap is missed.", "search": "At the core the learned potential PET-MAD made 96 relaxations, from unlike hollows and other places and from random leaps. At each charge of the main search another learned potential relaxed 76 starts. In 168 more in all, the interstitial had changed places with a near atom. DFT relaxed 26 structures: the lowest of those, and at other charges its own lowest and some with a bond opened. The perfect crystal was searched likewise, with 12 in DFT.", "known_errors": "This kind of calculation missed its small check against measurements. In Si, r²SCAN binds neutral O 44% and neutral B 90% more strongly than measured, and neutral Au 53% more weakly, though measurements average over sites. A weaker check of sites, mostly against images of nitride alloys, passed with 9 of 10: in eight cases in GaN, AlN and diamond (four from one experiment) r²SCAN puts the solute on the observed side of the core, as its size alone would, and in GaN it picks the dislocation that gathers more Al, but not the one that gathers more Mg. Binding energies in other hosts, and the charge levels, are unchecked. In 15 repeats, a cell with 1.8 times the atoms changed r²SCAN's binding by 0.025 eV (3%) on average, and by up to 0.08 eV (20%) for a charged dopant in GaAs. In 5, a longer line changed it by 0.016 eV (1%) on average. In 29 random cases, two searches from different seeds, one twice as wide and neither with exchanges of atoms, gave main values within 0.05 eV in 25. For a vacancy and an interstitial in SiC they differed by 0.6 and 0.7 eV (19 and 66%). In 6 cases the energy at some charge differed by over 0.1 eV, so the other charges and the levels are less sure. On 67 bindings in 14 semiconductors, r²SCAN in VASP differed by 0.024 eV (2%) on average, and at most by 0.18 eV (43%), for Cu in InP. That leaves out five in which VASP ended in another spin state, and those in which it gave no value. In 58 tests of r²SCAN, PBEsol and RPBE on small cells, these settings gave forces within 0.5% of those at 600 eV with the default cores.", "doubts": ["A charged defect's binding here includes the electrostatic potential of a charged line, which depends on the distance to the other core, and in a real crystal on its screening.", "Some of these results are doubtful; see the notes after them."], "charge": {"at_the_core": -2, "in_the_perfect_crystal": 0}, "binding_energy_eV": {"r²SCAN": 2.28, "HSE06": 2.0, "dielectric-dependent r²SCAN hybrid": 2.13}, "agreement": "All find attraction. They span 0.28 eV, or 13% of their mean size.", "by_charge": {"+2": {"r²SCAN at the core": "changes the other dislocation's bonds, probably by passing carriers to it", "r²SCAN in the perfect crystal": "leaves holes in a band"}, "0": {"r²SCAN at the core": "2 Al + 1 As at 1.80–1.99 Å, 0.0 μB", "r²SCAN in the perfect crystal": "1 Al + 1 As at 1.69–1.76 Å, 0.0 μB", "binding_eV": {"r²SCAN": 1.22, "HSE06": 1.15}}, "−1": {"r²SCAN at the core": "2 Al + 1 As at 1.80–1.99 Å, 1.0 μB, and metastable, as freeing carriers to a band gains 0.37 eV", "r²SCAN in the perfect crystal": "3 Al at 1.81–1.85 Å, 1.0 μB"}, "−2": {"r²SCAN at the core": "3 Al at 1.85–1.91 Å, 0.0 μB", "r²SCAN in the perfect crystal": "4 Al at 1.97–1.98 Å, 0.0 μB", "binding_eV": {"r²SCAN": 2.0, "HSE06": 2.01}}, "−3": {"r²SCAN at the core": "3 Al at 1.86–1.90 Å, 1.0 μB, but not stable while the clean core is neutral, so the core itself may hold these carriers", "r²SCAN in the perfect crystal": "not calculated"}}, "charge_levels": {"about": "Transitions between the charges that count, in eV above the perfect crystal's valence edge, so with no shallow, hydrogen-like ones. HSE06 has only the charges that r²SCAN makes stable, or nearly so, in or near its gap, at the core or in the crystal. The core's are given only within the window in which the clean core stays neutral, as judged by the clean array's bands and by opening a bond to trap two carriers. Here it's narrowed by a deeper trap, which separate runs found by relaxing a guest's charged form without the guest.", "r²SCAN": {"crystal's_gap": 1.81, "in_the_perfect_crystal": {"0/−2": 0.77}, "window": [0.78, 0.96], "at_the_core": "none found", "binding_eV_with_the_Fermi_level_at_the_window's_ends": [2.0, 2.0]}, "HSE06": {"crystal's_gap": 2.09, "in_the_perfect_crystal": {"0/−2": 1.05}, "window": [0.77, 1.23], "at_the_core": "none found", "binding_eV_with_the_Fermi_level_at_the_window's_ends": [1.45, 2.01]}}, "by_place": {"about": "r²SCAN's binding at each unlike place that it relaxed, with the charge 0 there and in the perfect crystal. It leaves out 4 where the defect didn't hold that charge or the other dislocation changed, which may be lower.", "columns": ["x from the core's middle (Å)", "y", "the clean site's volume (% over the crystal's)", "nearest atoms", "binding (eV)"], "rows": [[0.0, -1.0, 0.8, "2 Al + 1 As at 1.80–1.99 Å", 1.22], [0.6, 0.6, 4.1, "1 Al + 1 As at 1.72–1.76 Å", 0.99], [-0.2, 0.6, 4.2, "1 Al + 1 As at 1.72–1.77 Å", 0.97]]}, "structures_in_r²SCAN": {"about": "Of the main states. Atoms are given in Å from the guest, with z along the line, and at the core y normal to {111}. The crystal's nearest neighbours are 2.46 Å apart. An interstitial's clean site is the six nearest atoms of the clean cell. A Löwdin charge depends on its basis, and suits only a comparison of the two places.", "clean_core": {"period_ang": 8.03, "in_8.03_ang_of_line": {"rings_of_3_4_5_or_7_atoms": {"5": 4, "7": 8}, "atoms_without_their_four_usual_neighbours": {"As bonded to 3 Al and 1 As": 4}}, "shortest_and_longest_bonds_ang": {"Al–As": [2.39, 2.56], "As–As": [2.51, 2.51]}, "least_and_greatest_bond_angle_deg": [94, 133]}, "at_the_core": {"ang_from_the_core's_middle": 0.6, "side": "the extra half-plane's (compressed)", "clean_site's_Voronoi_volume_percent_over_the_crystal's": 2.4, "electron's_potential_energy_at_the_clean_site_over_the_far_atoms'_eV": -0.78, "nearest_atoms": "3 Al at 1.85–1.91 Å", "host_atoms_that_moved_over_0.3_bonds": 3, "Lowdin_charge_e": -0.81, "moment_added_to_the_cell_muB": 0.0, "charge_correction_eV": 0.28, "atoms": ["O 0.00 0.00 0.00", "Al 0.53 0.91 -1.52", "Al -0.46 0.87 1.59", "Al -0.02 -1.91 0.01", "As -2.86 0.26 1.87", "As 2.88 0.27 -1.94", "As -0.71 0.10 -3.42", "As 0.84 0.25 3.52", "As 2.99 0.19 2.13", "As -2.25 -2.96 -0.08", "As 1.00 -3.01 -1.94", "As 0.98 -3.00 1.98", "As -2.99 0.12 -2.33", "As -0.05 3.39 1.88", "As 0.06 3.42 -1.91", "Al -3.89 1.14 -0.15", "Al 3.97 1.14 0.06", "Al 3.25 -2.19 -2.00"]}, "in_the_perfect_crystal": {"nearest_atoms": "1 Al + 1 As at 1.69–1.76 Å", "host_atoms_that_moved_over_0.3_bonds": 0, "Lowdin_charge_e": -0.8, "moment_added_to_the_cell_muB": 0.0, "relaxation_volume_from_the_cell's_pressure_ang3": 12.9, "atoms": ["O 0.00 0.00 0.00", "Al 0.43 -1.63 0.00", "As 0.49 1.69 0.00", "As -1.91 -2.33 0.00", "Al -0.70 2.15 -2.09", "Al -0.70 2.15 2.09", "As 1.68 -2.21 -2.03", "As 1.68 -2.21 2.03", "Al 2.92 2.04 0.00", "As -2.95 1.14 -1.99", "As -2.95 1.14 1.99", "Al -2.95 -1.34 -1.98", "Al -2.95 -1.34 1.99", "As 0.50 1.15 -4.00", "As 0.50 1.15 4.00", "Al 0.49 -1.32 -3.99", "Al 0.49 -1.32 3.99"]}}, "notes_on_the_results": {"doubts": ["Atoms over two bonds from the defect moved by up to 1.4 Å, so the core has shifted or been rebuilt, and the value holds for one defect in each 16 Å of line."]}, "run_times": ["r²SCAN relaxation of the host alone in the dipole's cell, with a search for lower electronic states, in our DFT code (576 atoms): 30 s on one H100.", "a search of a defect's sites and shapes, with the learned potential PET-MAD, 2 runs (576 atoms): 382 to 395 s each on 16 vCPUs (AMD EPYC, Intel Xeon).", "r²SCAN relaxation of the defect in the dipole's cell, with a search for lower electronic states, in our DFT code, 26 runs (577 atoms): 32 to 348 s each on one H100.", "relaxations with a learned potential, and not DFT, 14 runs (577 atoms): 6 to 30 s each on one shared H100.", "r²SCAN relaxation of the host after the guest has left, in the dipole's cell, with a search for lower electronic states, in our DFT code, 6 runs (576 atoms): 36 to 237 s each on one H100.", "HSE06 single point of the defect in the dipole's cell, with a search for lower electronic states, in our DFT code, 3 runs (577 atoms): 54 to 62 s each on one H100.", "HSE06 single point of the host alone in the dipole's cell, with a search for lower electronic states, in our DFT code (576 atoms): 49 s on one H100.", "r²SCAN relaxation of carriers that the clean core traps, in the dipole's cell, with a search for lower electronic states, in our DFT code, 2 runs (576 atoms): 32 to 213 s each on one H100.", "HSE06 single point of carriers that the clean core traps, in the dipole's cell, with a search for lower electronic states, in our DFT code (576 atoms): 50 s on one H100.", "dielectric-dependent r²SCAN hybrid single point of the defect in the dipole's cell, with a search for lower electronic states, in our DFT code (577 atoms): 74 s on one H100.", "dielectric-dependent r²SCAN hybrid single point of the host alone in the dipole's cell, with a search for lower electronic states, in our DFT code (576 atoms): 77 s on one H100.", "r²SCAN relaxation of the host alone in the perfect supercell, with a search for lower electronic states, in our DFT code (576 atoms): 24 s on one H100.", "r²SCAN relaxation of the defect in the perfect supercell, with a search for lower electronic states, in our DFT code, 12 runs (577 atoms): 30 to 363 s each on one H100.", "HSE06 single point of the defect in the perfect supercell, with a search for lower electronic states, in our DFT code, 2 runs (577 atoms): 54 to 63 s each on one H100.", "HSE06 single point of the host alone in the perfect supercell, with a search for lower electronic states, in our DFT code (576 atoms): 50 s on one H100.", "dielectric-dependent r²SCAN hybrid single point of the defect in the perfect supercell, with a search for lower electronic states, in our DFT code (577 atoms): 78 s on one H100.", "dielectric-dependent r²SCAN hybrid single point of the host alone in the perfect supercell, with a search for lower electronic states, in our DFT code (576 atoms): 72 s on one H100."]}